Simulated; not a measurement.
{"formula": "KLiPbO3", "space_group": "P2_1/m", "property": "Bader charges", "method": {"name": "r²SCAN, with Bader's analysis of the density", "program": "our DFT code", "known_error": "In our tests on over 100 crystals, our DFT code's and VASP's mean charges of an element differed by 0.01 e in the median, and by about 0.3 e at most, in perchlorates, where our DFT code's match a calculation with all the electrons."}, "notes": ["Sites are numbered by element in the order of the structure's list, and are given only where an element's atoms differ by 0.05 e or more.", "A Bader charge is not an oxidation state: in a salt it's usually smaller, and in an alloy it also counts how the atoms share the space.", "Our own script averages the atoms' charges, and gives any maximum of the density on a bond between two like atoms of a non-metal or metalloid to those atoms.", "The values leave out spin–orbit coupling.", "The remaining notes are on the crystal's structure and ground state.", "The gap in r²SCAN is typically 20 to 30% too narrow, by our tests."], "structure": {"cell": {"a": 7.488, "b": 3.403, "c": 7.419, "beta": 107.59}, "sites": [["K", "2e", 0.2494, 0.25, 0.2915], ["Li", "2e", 0.9082, 0.25, 0.4222], ["Pb", "2e", 0.3423, 0.25, 0.8212], ["O", "2e", 0.0518, 0.25, 0.6814], ["O", "2e", 0.6358, 0.25, 0.3591], ["O", "2e", 0.6471, 0.25, 0.9677]], "relaxed_in": "r²SCAN", "starting_structure": "a calculated one from the Alexandria database"}, "values": {"mean_charges_e": {"K": 0.86, "Li": 0.87, "Pb": 2.02, "O": -1.25}, "charges_of_unlike_sites_e": {"O1": -1.36, "O2": -1.24, "O3": -1.15}, "mean_basin_volumes_Å3": {"K": 19.8, "Li": 2.7, "Pb": 14.8, "O": 16.8}}, "ground_state": {"method": "r²SCAN", "program": "our DFT code", "energy_above_hull_meV_per_atom": 18, "magnetic_order": "none"}, "notes_on_the_results": {"notes": ["The basins leave out 3% of the cell, where the density is under 0.001 electrons per bohr³."]}, "run_times": {"this_property": ["Our DFT code, r²SCAN single point with Bader charges (12 atoms, 216 k-points): 16 s on 4 vCPUs (AMD EPYC)."]}}